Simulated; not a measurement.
{"material": "ZrRu on c-BN(001)", "family": "contacts to nitride semiconductors", "design": {"semiconductor": "c-BN", "face": "(001)", "contact": "ZrRu"}, "name": "ZrRu on c-BN(001)", "semiconductor": "c-BN", "semiconductor_face": "(001)", "contact": "ZrRu", "contact_structure": "relaxed from COD 1539013", "contact_space_group": "Pm-3m", "spin": "none, so any magnetic order is left out", "terminating_element": null, "segregated_element": null, "method": "Periodic cells of alternating semiconductor and contact, each with two interfaces and its own orientation of the contact, which takes the strain. The learned potential PET-MAD chose each cell's endings and arrangement. Our DFT code then relaxed all but the semiconductor's middle in r²SCAN (PAW, 480 eV). A barrier joins r²SCAN's Fermi level to the bulk's HSE06 band edges through the electrostatic potential in that middle, with spin–orbit coupling in the valence edge. It and the interface energy are means of the cell's two interfaces. The interface energy is against the bulk semiconductor and the strained contact, whose strain energy is the learned potential's, at the chemical potentials given, which are in the middle of any range that is left free, and against the pure element for any added atoms. That with no reservoir has each cell at the potentials that favour it least, of those that the two crystals allow. A relaxation has settled once its forces are under 0.12 eV/Å and the next step promises under 0.03 eV, or once they are under 0.35 eV/Å and two steps have gained under 0.03 eV.", "check_against_measurements": {"summary": "This method failed its comparison with measurements on such contacts. Against published electron barriers of 13 contacts on GaN and AlN, it was 1.16 eV off (root mean square), though studies of n-type and p-type layers differ by more than that among themselves. Within one study, the difference between two contacts was 1.00 eV off, which is worse than the 0.42 eV of predicting none. AlGaN₂, BN, most compounds and interface energies are unchecked. That comparison came before the search was made to favour stoichiometric faces, and a rerun of most of its cases was still worse than predicting none. The calculated gaps of GaN and AlN are 3.15 and 5.61 eV, against a measured 3.43 (Liu et al., MRS Proceedings) and 6.02 (Physical Review B 82, 075208, 2010). So these values are this method's, and aren't known to be a real contact's.", "properties": {}}, "notes": ["with one cell, the barrier is that of the arrangement found, and another search could give a different one", "every interface is clean and at 0 K; the search lets the outer 3 to 4 Å of each crystal mix, which for a reactive metal can take up most or all of the contact, as that may be only 11 Å thick", "the search is short and can miss the lowest arrangement, and the barriers have no image lowering or band bending", "the k-mesh is shifted to leave out the zone's centre, so states at a band's very edge aren't sampled; a negative barrier means that the Fermi level lies in the band, and its size is rough", "VASP supplied the band edges' small steps from the k-mesh to the true extrema, and the spin–orbit shift", "in choosing the cells, any more or less N than a stoichiometric face has was priced at whichever end of the semiconductor's range of chemical potentials favours it least"], "electron_barrier_eV": 3.23, "hole_barrier_eV": 2.56, "hse06_band_gap_eV": 5.78, "interface_energy_J_per_m2": 3.06, "interface_energy_with_no_reservoir_J_per_m2": 3.62, "values_are": "means over the cells", "cells_without_a_result": 0, "barrier_standard_error_eV": 0.27, "barrier_standard_error_is": "from the 0.27 eV by which such a contact's cells usually scatter", "chemical_potentials_against_the_elements_eV": {"B": -1.32, "N": -1.32, "Zr": -0.73, "Ru": -0.73}, "cells": [{"contact_face": "(100)", "contact_strains_percent": [-0.8, -0.8], "area_angstrom2": 52.2, "formula": "B74N74Ru20Zr25", "electron_barrier_eV": 3.23, "hole_barrier_eV": 2.56, "interface_energy_J_per_m2": 3.06, "rough_electron_barriers_at_the_semiconductors_upper_and_lower_faces_from_the_field_in_its_middle_eV": [3.34, 3.11], "k_mesh": [4, 4, 1], "largest_force_eV_per_angstrom": 0.159, "relaxation_settled": true, "thickest_mixed_layer_angstrom": 0.0, "contact_atoms": 45, "contact_atoms_over_3.6_angstrom_from_the_semiconductors": 27, "structure_from_the_learned_potential": {"lattice_angstrom": [[5.11, 5.11, 0.0], [-5.11, 5.11, 0.0], [-1.59, 2.752, 32.703]], "species": ["Zr", "Zr", "Zr", "Zr", "Zr", "Ru", "Ru", "Ru", "Ru", "Ru", "Zr", "Zr", "Zr", "Zr", "Zr", "B", "N", "N", "N", "N", "N", "B", "B", "B", "B", "B", "B", "B", "B", "N", "N", "N", "N", "N", "N", "N", "N", "B", "B", "B", "B", "B", "B", "B", "B", "N", "N", "N", "N", "N", "N", "N", "N", "B", "B", "B", "B", "B", "B", "B", "B", "N", "N", "N", "N", "N", "N", "N", "N", "B", "B", "B", "B", "B", "B", "B", "B", "N", "N", "N", "N", "N", "N", "N", "N", "B", "B", "B", "B", "B", "B", "B", "B", "N", "N", "N", "N", "N", "N", "N", "N", "B", "B", "B", "B", "B", "B", "B", "B", "N", "N", "N", "N", "N", "N", "N", "N", "B", "B", "B", "B", "B", "B", "B", "B", "N", "N", "N", "N", "N", "N", "N", "N", "B", "B", "B", "B", "B", "B", "B", "B", "N", "N", "N", "N", "N", "N", "N", "N", "B", "B", "B", "B", "B", "B", "B", "B", "N", "N", "N", "N", "B", "N", "Zr", "Zr", "Zr", "Zr", "Zr", "Ru", "Ru", "Ru", "Ru", "Ru", "Zr", "Zr", "Zr", "Zr", "Zr", "Ru", "Ru", "Ru", "Ru", "Ru", "Zr", "Zr", "Zr", "Zr", "Zr", "Ru", "Ru", "Ru", "Ru", "Ru"], "cartesian_positions_angstrom": [[0.406, 9.576, -13.119], [-1.633, 3.438, -13.105], [2.449, 5.469, -13.092], [-0.62, 6.508, -13.08], [1.428, 2.411, -12.992], [-2.65, 5.541, -11.475], [-0.586, 1.396, -11.478], [1.447, 7.548, -11.453], [0.369, 4.444, -11.45], [3.41, 3.42, -11.342], [0.354, 9.593, -9.852], [-1.678, 3.622, -9.803], [2.544, 5.546, -9.79], [-0.496, 6.429, -9.715], [1.351, 2.417, -9.441], [-1.382, 8.301, -8.348], [-1.267, 5.166, -8.179], [1.291, 5.113, -8.153], [-3.834, 5.179, -8.132], [-1.241, 2.451, -8.116], [3.833, 4.754, -8.115], [-2.544, 5.174, -7.343], [0.008, 5.101, -7.328], [0.02, 10.182, -7.248], [2.522, 5.063, -7.234], [-0.054, 2.524, -7.16], [2.541, 2.607, -7.145], [-0.234, 7.703, -7.15], [-2.236, 2.535, -7.073], [-2.552, 3.821, -6.365], [-0.004, 6.417, -6.374], [2.561, 6.381, -6.338], [-2.554, 6.404, -6.327], [0.0, 3.834, -6.33], [0.024, 8.925, -6.307], [0.003, 1.247, -6.314], [2.502, 3.851, -6.257], [1.264, 6.406, -5.429], [-1.286, 6.394, -5.42], [1.294, 8.918, -5.417], [-1.262, 3.846, -5.408], [-3.828, 6.377, -5.414], [-1.261, 1.261, -5.384], [1.248, 3.838, -5.393], [3.817, 3.834, -5.384], [-1.276, 5.117, -4.528], [-1.277, 2.556, -4.52], [1.258, 5.123, -4.521], [-3.827, 5.096, -4.524], [1.267, 2.553, -4.517], [-1.277, 7.662, -4.514], [1.279, 7.66, -4.516], [3.835, 5.105, -4.505], [5.114, 5.11, -3.598], [-0.002, 2.556, -3.6], [-2.555, 2.555, -3.605], [-2.555, 5.111, -3.607], [2.552, 2.554, -3.604], [2.547, 5.111, -3.604], [-0.004, 5.112, -3.601], [-0.001, 7.663, -3.6], [0.0, 1.278, -2.71], [0.0, 3.832, -2.71], [-2.555, 3.832, -2.71], [-2.555, 6.387, -2.71], [2.555, 3.832, -2.71], [2.555, 6.387, -2.71], [0.0, 6.387, -2.71], [0.0, 8.942, -2.71], [-3.832, 3.832, -1.807], [1.278, 1.278, -1.807], [3.832, 6.387, -1.807], [-1.278, 3.832, -1.807], [-1.278, 6.387, -1.807], [3.832, 3.832, -1.807], [1.278, 3.832, -1.807], [1.278, 6.387, -1.807], [-3.832, 5.11, -0.903], [1.278, 2.555, -0.903], [-1.278, 2.555, -0.903], [-1.278, 5.11, -0.903], [-1.278, 7.665, -0.903], [3.832, 5.11, -0.903], [1.278, 5.11, -0.903], [1.278, 7.665, -0.903], [-2.555, 2.555, 0.0], [-2.555, 5.11, 0.0], [5.11, 5.11, 0.0], [0.0, 2.555, 0.0], [0.0, 5.11, 0.0], [0.0, 7.665, 0.0], [2.555, 2.555, 0.0], [2.555, 5.11, 0.0], [-2.555, 3.832, 0.903], [-2.555, 6.387, 0.903], [0.0, 1.278, 0.903], [0.0, 3.832, 0.903], [0.0, 6.387, 0.903], [0.0, 8.942, 0.903], [2.555, 3.832, 0.903], [2.555, 6.387, 0.903], [3.832, 6.387, 1.807], [-1.278, 3.832, 1.807], [-3.832, 3.832, 1.807], [1.278, 1.278, 1.807], [1.278, 3.832, 1.807], [1.278, 6.387, 1.807], [-1.278, 6.387, 1.807], [3.832, 3.832, 1.807], [-1.278, 2.555, 2.71], [-1.278, 5.11, 2.71], [-3.832, 5.11, 2.71], [1.278, 2.555, 2.71], [1.278, 5.11, 2.71], [1.278, 7.665, 2.71], [-1.278, 7.665, 2.71], [3.832, 5.11, 2.71], [5.109, 5.115, 3.61], [0.002, 2.548, 3.6], [2.555, 7.667, 3.596], [-2.551, 5.112, 3.604], [2.553, 2.546, 3.602], [2.56, 5.106, 3.591], [-0.005, 5.108, 3.598], [0.002, 7.669, 3.602], [2.564, 3.825, 4.496], [2.548, 6.39, 4.501], [0.008, 8.944, 4.516], [-2.552, 6.38, 4.51], [-0.017, 3.818, 4.504], [-0.006, 6.392, 4.513], [0.009, 1.284, 4.528], [-2.548, 3.835, 4.515], [1.27, 3.812, 5.354], [1.272, 6.376, 5.38], [-1.263, 8.95, 5.403], [-3.817, 3.844, 5.398], [3.83, 6.377, 5.405], [-1.297, 6.401, 5.414], [-1.286, 3.822, 5.416], [-3.805, 6.393, 5.428], [1.264, 5.065, 6.23], [3.84, 5.124, 6.303], [1.29, 7.694, 6.306], [1.308, 2.58, 6.31], [-1.282, 7.657, 6.338], [-3.809, 5.102, 6.356], [-1.28, 5.125, 6.348], [-1.309, 2.557, 6.372], [2.522, 4.905, 7.123], [2.513, 7.442, 7.144], [2.557, 2.913, 7.161], [-2.538, 5.042, 7.184], [0.054, 5.069, 7.208], [-0.006, 7.678, 7.24], [0.071, 2.564, 7.285], [5.088, 5.117, 7.301], [0.339, 6.389, 8.073], [-0.153, 8.936, 8.089], [0.063, 1.296, 8.129], [0.069, 3.832, 8.121], [1.928, 6.279, 8.364], [-2.522, 4.724, 8.567], [2.941, 4.059, 9.397], [-3.347, 6.304, 9.63], [-1.154, 2.172, 9.651], [0.943, 8.32, 9.722], [-0.301, 5.141, 9.74], [1.906, 6.16, 11.224], [-1.196, 7.233, 11.377], [4.967, 5.177, 11.381], [0.837, 3.109, 11.424], [-2.201, 4.128, 11.502], [2.917, 4.137, 12.914], [-1.189, 2.073, 13.006], [-3.224, 6.205, 13.009], [0.857, 8.222, 13.013], [-0.145, 5.159, 13.024], [0.862, 3.118, 14.682], [4.946, 5.159, 14.67], [-1.18, 7.209, 14.673], [-2.205, 4.14, 14.696], [1.882, 6.177, 14.652], [-1.182, 2.1, 16.305], [2.904, 4.143, 16.29], [-3.223, 6.189, 16.31], [0.858, 8.232, 16.312], [-0.158, 5.165, 16.337], [0.861, 3.125, 17.956], [4.947, 5.163, 17.948], [-1.185, 7.21, 17.962], [-2.205, 4.142, 17.959], [1.878, 6.185, 17.972]]}, "structure_relaxed_in_r2scan": {"lattice_angstrom": [[5.11, 5.11, 0.0], [-5.11, 5.11, 0.0], [-1.491, 2.678, 32.697]], "species": ["Zr", "Zr", "Zr", "Zr", "Zr", "Ru", "Ru", "Ru", "Ru", "Ru", "Zr", "Zr", "Zr", "Zr", "Zr", "B", "N", "N", "N", "N", "N", "B", "B", "B", "B", "B", "B", "B", "B", "N", "N", "N", "N", "N", "N", "N", "N", "B", "B", "B", "B", "B", "B", "B", "B", "N", "N", "N", "N", "N", "N", "N", "N", "B", "B", "B", "B", "B", "B", "B", "B", "N", "N", "N", "N", "N", "N", "N", "N", "B", "B", "B", "B", "B", "B", "B", "B", "N", "N", "N", "N", "N", "N", "N", "N", "B", "B", "B", "B", "B", "B", "B", "B", "N", "N", "N", "N", "N", "N", "N", "N", "B", "B", "B", "B", "B", "B", "B", "B", "N", "N", "N", "N", "N", "N", "N", "N", "B", "B", "B", "B", "B", "B", "B", "B", "N", "N", "N", "N", "N", "N", "N", "N", "B", "B", "B", "B", "B", "B", "B", "B", "N", "N", "N", "N", "N", "N", "N", "N", "B", "B", "B", "B", "B", "B", "B", "B", "N", "N", "N", "N", "B", "N", "Zr", "Zr", "Zr", "Zr", "Zr", "Ru", "Ru", "Ru", "Ru", "Ru", "Zr", "Zr", "Zr", "Zr", "Zr", "Ru", "Ru", "Ru", "Ru", "Ru", "Zr", "Zr", "Zr", "Zr", "Zr", "Ru", "Ru", "Ru", "Ru", "Ru"], "cartesian_positions_angstrom": [[0.332, 9.622, -13.103], [-1.718, 3.486, -13.078], [2.375, 5.526, -13.083], [-0.693, 6.554, -13.077], [1.35, 2.472, -13.0], [-2.708, 5.594, -11.476], [-0.653, 1.412, -11.508], [1.362, 7.582, -11.475], [0.282, 4.481, -11.46], [3.344, 3.513, -11.459], [0.257, 9.611, -9.845], [-1.768, 3.66, -9.779], [2.49, 5.571, -9.796], [-0.624, 6.462, -9.738], [1.259, 2.472, -9.419], [-1.375, 8.287, -8.304], [-1.274, 5.187, -8.174], [1.282, 5.076, -8.149], [-3.842, 5.175, -8.147], [-1.188, 2.476, -8.144], [3.825, 4.755, -8.114], [-2.549, 5.17, -7.345], [-0.003, 5.096, -7.328], [0.024, 10.181, -7.247], [2.524, 5.058, -7.24], [0.01, 2.523, -7.16], [2.563, 2.6, -7.138], [-0.292, 7.704, -7.111], [-2.213, 2.539, -7.106], [-2.54, 3.815, -6.375], [-0.001, 6.414, -6.367], [2.574, 6.386, -6.354], [-2.556, 6.403, -6.33], [0.004, 3.83, -6.321], [0.022, 8.93, -6.292], [0.002, 1.246, -6.306], [2.515, 3.85, -6.251], [1.275, 6.41, -5.445], [-1.29, 6.385, -5.428], [1.301, 8.921, -5.431], [-1.254, 3.846, -5.42], [-3.826, 6.371, -5.422], [-1.253, 1.258, -5.397], [1.256, 3.845, -5.397], [3.815, 3.845, -5.381], [-1.275, 5.117, -4.522], [-1.273, 2.554, -4.519], [1.266, 5.131, -4.519], [-3.818, 5.097, -4.519], [1.269, 2.55, -4.51], [-1.278, 7.661, -4.51], [1.288, 7.663, -4.52], [3.831, 5.11, -4.496], [5.119, 5.107, -3.608], [0.004, 2.553, -3.609], [-2.549, 2.553, -3.614], [-2.552, 5.108, -3.613], [2.55, 2.552, -3.611], [2.546, 5.116, -3.606], [0.001, 5.116, -3.612], [0.001, 7.663, -3.613], [0.0, 1.278, -2.71], [0.0, 3.832, -2.71], [-2.555, 3.832, -2.71], [-2.555, 6.387, -2.71], [2.555, 3.832, -2.71], [2.555, 6.387, -2.71], [0.0, 6.387, -2.71], [0.0, 8.942, -2.71], [-3.832, 3.832, -1.807], [1.278, 1.278, -1.807], [3.832, 6.387, -1.807], [-1.278, 3.832, -1.807], [-1.278, 6.387, -1.807], [3.832, 3.832, -1.807], [1.278, 3.832, -1.807], [1.278, 6.387, -1.807], [-3.832, 5.11, -0.903], [1.278, 2.555, -0.903], [-1.278, 2.555, -0.903], [-1.278, 5.11, -0.903], [-1.278, 7.665, -0.903], [3.832, 5.11, -0.903], [1.278, 5.11, -0.903], [1.278, 7.665, -0.903], [-2.555, 2.555, 0.0], [-2.555, 5.11, 0.0], [5.11, 5.11, 0.0], [0.0, 2.555, 0.0], [0.0, 5.11, 0.0], [0.0, 7.665, 0.0], [2.555, 2.555, 0.0], [2.555, 5.11, 0.0], [-2.555, 3.832, 0.903], [-2.555, 6.387, 0.903], [0.0, 1.278, 0.903], [0.0, 3.832, 0.903], [0.0, 6.387, 0.903], [0.0, 8.942, 0.903], [2.555, 3.832, 0.903], [2.555, 6.387, 0.903], [3.832, 6.387, 1.807], [-1.278, 3.832, 1.807], [-3.832, 3.832, 1.807], [1.278, 1.278, 1.807], [1.278, 3.832, 1.807], [1.278, 6.387, 1.807], [-1.278, 6.387, 1.807], [3.832, 3.832, 1.807], [-1.278, 2.555, 2.71], [-1.278, 5.11, 2.71], [-3.832, 5.11, 2.71], [1.278, 2.555, 2.71], [1.278, 5.11, 2.71], [1.278, 7.665, 2.71], [-1.278, 7.665, 2.71], [3.832, 5.11, 2.71], [5.112, 5.111, 3.617], [-0.003, 2.554, 3.613], [2.557, 7.668, 3.609], [-2.553, 5.114, 3.614], [2.558, 2.554, 3.611], [2.559, 5.103, 3.608], [-0.008, 5.106, 3.612], [-0.002, 7.667, 3.61], [2.565, 3.824, 4.507], [2.556, 6.389, 4.502], [0.005, 8.944, 4.518], [-2.555, 6.387, 4.518], [-0.014, 3.821, 4.517], [-0.01, 6.392, 4.51], [0.003, 1.284, 4.526], [-2.552, 3.838, 4.515], [1.274, 3.818, 5.388], [1.267, 6.375, 5.383], [-1.263, 8.948, 5.427], [-3.821, 3.842, 5.41], [3.834, 6.38, 5.419], [-1.292, 6.399, 5.427], [-1.291, 3.829, 5.43], [-3.818, 6.399, 5.439], [1.272, 5.083, 6.246], [3.829, 5.13, 6.312], [1.284, 7.687, 6.3], [1.3, 2.572, 6.329], [-1.288, 7.653, 6.345], [-3.816, 5.104, 6.344], [-1.272, 5.127, 6.345], [-1.308, 2.556, 6.371], [2.522, 5.019, 7.138], [2.514, 7.424, 7.14], [2.551, 2.829, 7.22], [-2.544, 5.057, 7.164], [0.059, 5.075, 7.219], [-0.005, 7.683, 7.25], [0.052, 2.565, 7.298], [5.096, 5.121, 7.31], [0.344, 6.394, 8.093], [-0.136, 8.936, 8.105], [0.06, 1.301, 8.136], [0.063, 3.836, 8.135], [1.923, 6.31, 8.374], [-2.525, 4.822, 8.538], [2.976, 4.035, 9.352], [-3.294, 6.314, 9.652], [-1.096, 2.064, 9.733], [0.985, 8.329, 9.727], [-0.331, 5.112, 9.725], [1.935, 6.14, 11.32], [-1.165, 7.226, 11.412], [4.998, 5.164, 11.436], [0.866, 3.097, 11.461], [-2.15, 4.057, 11.544], [2.928, 4.117, 12.916], [-1.148, 2.057, 13.033], [-3.193, 6.164, 13.018], [0.888, 8.206, 13.01], [-0.128, 5.151, 13.013], [0.893, 3.11, 14.705], [4.971, 5.138, 14.704], [-1.155, 7.194, 14.694], [-2.184, 4.129, 14.72], [1.909, 6.166, 14.673], [-1.156, 2.082, 16.312], [2.929, 4.122, 16.294], [-3.2, 6.172, 16.321], [0.886, 8.211, 16.314], [-0.142, 5.147, 16.335], [0.878, 3.105, 17.958], [4.968, 5.148, 17.951], [-1.153, 7.194, 17.956], [-2.186, 4.133, 17.956], [1.91, 6.154, 17.949]]}}], "notes_on_the_results": {"notes": ["the search could add or remove atoms at the chemical potentials given, as if from a reservoir, and the interface energy includes what that gained; had the two crystals been their only source, with pure elements left over, the same cells would give 3.62 J/m², or less if those elements reacted in turn"]}, "run_times": ["structure search with the learned potential PET-MAD (193 atoms): 1,308 s on 16 vCPUs (AMD EPYC).", "r²SCAN relaxation in our DFT code (193 atoms): 487 s on 16 vCPUs (Intel Xeon).", "r²SCAN single point in our DFT code (193 atoms): 902 s on 16 vCPUs (Intel Xeon)."]}